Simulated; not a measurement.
{"formula": "Ca2PdCu3As4", "space_group": "P-4m2", "property": "Bader charges", "method": {"name": "r²SCAN, with Bader's analysis of the density", "program": "our DFT code", "known_error": "In our tests on over 100 crystals, our DFT code's and VASP's mean charges of an element differed by 0.01 e in the median, and by about 0.3 e at most, in perchlorates, where our DFT code's match a calculation with all the electrons."}, "notes": ["Sites are numbered by element in the order of the structure's list, and are given only where an element's atoms differ by 0.05 e or more.", "A Bader charge is not an oxidation state: in a salt it's usually smaller, and in an alloy it also counts how the atoms share the space.", "Our own script averages the atoms' charges, and gives any maximum of the density on a bond between two like atoms of a non-metal or metalloid to those atoms.", "Electrons between the atoms, as in an electride, count as an atom's unless the density has a maximum there."], "values": {"mean_charges_e": {"Ca": 1.45, "Pd": -0.4, "Cu": 0.04, "As": -0.65}, "charges_of_unlike_sites_e": {"Cu1": 0.16, "Cu2": -0.02, "As1": -0.54, "As2": -0.53, "As3": -0.77}, "mean_basin_volumes_Å3": {"Ca": 13.8, "Pd": 19.6, "Cu": 14.3, "As": 22.4}}, "structure": {"cell": {"a": 4.23, "c": 10.04}, "sites": [["Ca", "2g", 0, 0.5, 0.2475], ["Pd", "1a", 0, 0, 0], ["Cu", "1b", 0.5, 0.5, 0], ["Cu", "2g", 0, 0.5, 0.6276], ["As", "1c", 0.5, 0.5, 0.5], ["As", "1d", 0, 0, 0.5], ["As", "2g", 0, 0.5, 0.8622]], "relaxed_in": "r²SCAN", "starting_structure": "a calculated one from the Alexandria database"}, "ground_state": {"method": "r²SCAN", "program": "our DFT code", "energy_above_hull_meV_per_atom": 63, "magnetic_order": "none"}, "run_times": {"this_property": ["Our DFT code, r²SCAN single point with Bader charges (10 atoms, 486 k-points): 56 s on 4 vCPUs (AMD EPYC)."]}}